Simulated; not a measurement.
{"formula": "La2Sc4Sn3O2", "space_group": "I4/mmm", "property": "optical response and colour of a metal", "method": {"name": "r²SCAN", "program": "dft", "known_error": "In our tests on 21 metals, its reflectance near 633 nm missed the measured one by 4 percentage points in the median, but by 19 to 28 in copper, TiN and AuAl₂, and in an earlier test by 38 in VN."}, "notes": ["The spectrum is that of independent particles, without local fields or spin–orbit coupling. The free electrons' damping isn't calculated, but taken as 0.1 eV. The transitions between bands are smeared by 0.1 eV, and their lifetimes, which would smooth peaks and dips, are left out.", "A reflectance is a flat surface's at normal incidence, and the colour is that of its mirror reflection in daylight. They and ε are means over polarisations. The film is free-standing and has that mean ε, and the sunlight is AM1.5G. The sphere is far smaller than the wavelength, and a value for a range is a mean over photon energy. The dip is the lowest clear local minimum from 390 to 750 nm, and its place is only rough.", "These are the figures of the magnetic order that is given, and can change much with that order. The plasma energy and colour can be far off if the moments are false. r²SCAN misplaces the f levels of La, so the transitions from or to them are unreliable.", "The lowest plasmon is taken as the first energy at which ε₁ rises through zero with an ε₂ under 2, or under 5 if that zero is sharp. The strongest peak of energy loss can lie far higher. Over 8 eV ε₁ often grazes zero, so the plasmon can be many eV wide, and another zero could have counted. Its energy hasn't been tested against measurement.", "The remaining notes are on the crystal's structure and ground state.", "r²SCAN can give a metal moments that are too large, or that the real one lacks, and can choose the wrong order."], "structure": {"cell": {"a": 4.447, "c": 25.079}, "sites": [["La", "4e", 0, 0, 0.3051], ["Sc", "8g", 0, 0.5, 0.0791], ["Sn", "2a", 0, 0, 0], ["Sn", "4e", 0, 0, 0.1646], ["O", "4e", 0, 0, 0.4134]], "relaxed_in": "r²SCAN", "starting_structure": "a calculated one from the Alexandria database"}, "values": {"unscreened_plasma_energy_of_free_electrons_eV": 1.78, "least_unscreened_plasma_energy_over_polarisations_eV": 1.12, "polarisation_of_plasmon_and_onset": "across c", "lowest_plasmon_eV": 13.74, "interband_onset_eV": null, "reflectance_percent": {"450 nm": 37, "550 nm": 41, "633 nm": 43, "650 nm": 43}, "permittivity_at_633_nm": {"ε1": 6.0, "ε2": 14}, "dip_in_reflectance": {"wavelength_nm": 460, "reflectance_percent": 37}, "interband_ε2": {"0.5 eV": 28, "0.75 eV": 20, "1 eV": 16, "1.25 eV": 15, "1.5 eV": 13, "2 eV": 14, "3 eV": 12, "5 eV": 7.8}, "colour_CIELAB": {"L*": 70, "a*": 0, "b*": 4, "C*": 4}, "sunlight_absorbed_by_an_opaque_piece_percent": 57, "daylight_through_a_10_nm_film_percent": 34, "width_of_hyperbolic_range_eV": 0.0, "absorption_of_a_small_sphere_in_water_um2_per_um3": {"400 to 700 nm": 15, "700 to 1350 nm": 6.2}, "mean_interband_ε2_from_800_to_2500_nm": 18}, "ground_state": {"method": "r²SCAN", "program": "dft", "energy_above_hull_meV_per_atom": 56, "magnetic_order": "ferromagnetic", "kind_of_order_is_decided_in_this_method": false}, "notes_on_the_results": {"notes": ["The free electrons' plasma energy is 1.78 eV (2.0 across c and 1.1 along c). The plasmon is given for light polarised across c, where the crystal conducts best. That polarisation's ε₁ first rises through zero at 0.32 eV, but with an ε₂ of 41 that is too damped to count as a plasmon. The lowest zero that is sharp, or has little loss, is the plasmon at 13.74 eV.", "For light polarised across c, the ε₂ of the transitions between bands is already over 1 at 0.3 eV, the lowest energy that is looked at, so no onset is given. A clear window, in which it stays under 1 just above the plasmon, is looked for only where the plasmon lies under 5 eV.", "The absorption of a small sphere of it in water has no strong, clear peak between 0.5 and 5 eV, but rises to 51 μm² per μm³ by 5 eV. The sphere's plasmon needs ε₁ near −3.5 and a small ε₂.", "From 4.91 eV to 5.62 eV, ε₁ is negative for one polarisation and positive for another, and that is the widest of several such stretches. But to count as hyperbolic it has to be larger in size than ε₂ in both, and no such range is 0.05 eV wide. Within that stretch it comes nearest at 5.05 eV, where ε is 1.4 + 7.0i across c and −2.0 + 9.4i along c."]}, "run_times": {"this_property": ["r²SCAN single point with independent-particle optics (11 atoms, 400 k-points, 100-point k-mesh for the optics, 177 bands, k·p interpolation between the k-points, spin-polarised): 71 s on 16 vCPUs (AMD EPYC)."]}}